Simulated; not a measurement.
{"formula": "K2ZnCoF6", "space_group": "Fm-3m", "property": "magnetic ground state among collinear orders", "method": {"name": "r²SCAN+U (U = 2.3 eV on Co)", "program": "dft", "known_error": "On oxides and halides with a U in our tests, it told rightly whether a magnet has a net moment or is an antiferromagnet in 158 of 184, missed measured ordered moments by 0.3 μB on average, and gave an order to 10 of 11 that really have none. Its competing phases and elements may have used any of our builds. Put on one zero, their energies agreed within 0.13 meV per atom in nine of ten, but about one magnetic run in fifty ended in another state."}, "notes": ["The moments are spins alone, and a site's is that within a sphere whose radius is about 0.4 of its atom's shortest bond.", "In our tests on five chlorides and bromides, the gap in r²SCAN with a U was up to 1.5 eV too narrow. We have tested no fluoride, whose gap may be several eV too narrow."], "caution": "Some of these results are doubtful; see the notes after them.", "structure": {"cell": {"a": 8.114}, "sites": [["K", "8c", 0.25, 0.25, 0.25], ["Zn", "4a", 0, 0, 0], ["Co", "4b", 0.5, 0.5, 0.5], ["F", "24e", 0.2491, 0, 0]], "relaxed_in": "r²SCAN+U (U = 2.3 eV on Co)", "starting_structure": "a calculated one from the Alexandria database"}, "values": {"magnetic_order": "antiferromagnetic", "kind_of_order_is_decided_in_this_method": true, "net_moment_μB_per_formula_unit": 0.0, "site_moments_μB": {"Co": [2.64, -2.64]}, "list_of_orders": [{"order": "the ground state's order (spins opposed in 2/3 of the Co–Co pairs at 5.74 Å)", "energy_meV_per_magnetic_atom": -2.7}, {"order": "spins opposed in half of the Co–Co pairs at 5.74 Å", "energy_meV_per_magnetic_atom": -2.0}, {"order": "parallel spins", "energy_meV_per_magnetic_atom": 0}, {"order": "no moments", "energy_meV_per_magnetic_atom": 2705}]}, "ground_state": {"method": "r²SCAN+U", "program": "dft", "energy_above_hull_meV_per_atom": 2}, "notes_on_the_results": {"notes": ["By their coarse meshes of k-points, the list's energies can be several meV off.", "Spins are opposed in 2/3 of the Co–Co pairs at 5.74 Å and in none at 8.11 Å. The spins form alternating (001) layers, 4.1 Å apart. In the usual cubic axes of the undistorted crystal, they are (100) layers.", "This is the lowest state found from four collinear starts. The list's distances and energies, per Co, are from rougher runs with fewer k-points, on the structure relaxed from parallel spins. With the full k-points, and relaxed only where that promised a gain, this state lies 2.7 meV per Co below parallel spins. Relaxing this order promised next to no gain, so its structure is the one to which the parallel start relaxed. In the list, the state at +2705 is a metal.", "The electrons with a U may settle in several states, and this is the lowest that a search found in this cell. The orbitals with a U have less symmetry than the starting structure, and the atoms were free to follow. A run that starts from free atoms' orbitals, with high parallel spins, ends instead in a metal. That lies 127 meV per atom above the lowest state that a search of the orbitals finds, with both on a starting guess that a learned potential had relaxed and DFT hadn't."]}}